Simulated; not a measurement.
{"formula": "SnS2", "space_group": "Fd-3m", "property": "point defect", "of": {"defect": "S on Sn's site"}, "method": {"name": "DD-RSH-CAM supercell at one k-point, with the atoms held where r²SCAN left them after a search in PBEsol, and corrected for its size", "program": "VASP 6.6.1, with our DFT code for the band gap and the permittivities, and pydefect 0.10.1 for the correction", "known_error": "This sort of defect wasn't checked systematically, but donors' levels deeper than 0.1 eV were 0.4 eV from measured ones on average, and anion vacancies' 0.2 eV."}, "notes": ["Charges from +2 to 0 were calculated, in a supercell of 48 atoms whose images lie 10.4 Å apart. There, at one mean-value k-point, away from Γ, VASP relaxed ten defect structures with PBEsol, and then, with r²SCAN, the best at each charge that the defect held. A relaxation stops, often at its first step in the second functional, once it is predicted to gain under 4 meV more in the first or 8 meV in the second, and that gain is counted. One that runs out of steps may have up to 50 meV left. The size correction (after Kumagai and Oba) uses a static permittivity of 12.6.", "VASP then ran DD-RSH-CAM on three of the defect's structures and on the perfect cell, with the atoms held. Those are the states that were stable in r²SCAN or might become so, and the hybrid hasn't tested any other charge. The valence-band top is the perfect cell's highest level, moved by r²SCAN's step from its k-point to the true top, and the gap of 2.5 eV is DD-RSH-CAM's by our DFT code. These values leave out spin–orbit coupling, which hardly changes the ground state's gap. DD-RSH-CAM's share of exact exchange falls from 100% at short range to 16% at long range, which is the inverse of the crystal's electronic permittivity, and is half way between at 0.4 Å.", "Only the nearest neighbours are listed, so longer bonds may be left out.", "The remaining notes are on the crystal's structure and ground state.", "The gap in r²SCAN is typically 20 to 30% too narrow, by our tests."], "caution": "Some of these results are doubtful; see the notes after them.", "values": {"host_band_gap_eV": 2.51, "stable_charges": [1, 0], "further_charges_may_be_stable": true, "transition_levels": [{"charges": "+1/0", "above_valence_band_eV": 0.97, "below_conduction_band_eV": 1.54}]}, "structure": {"origin_choice": 2, "cell": {"a": 10.44}, "sites": [["Sn", "16c", 0, 0, 0], ["S", "32e", 0.2469, 0.2469, 0.2469]], "relaxed_in": "r²SCAN", "starting_structure": "a calculated one from the Materials Project"}, "ground_state": {"method": "r²SCAN", "program": "our DFT code", "energy_above_hull_meV_per_atom": 0, "magnetic_order": "none"}, "notes_on_the_results": {"notes": ["As the Fermi level rises through the gap, the defect's charge goes from +1 to 0. (+1/0) lies 0.97 eV above the valence-band top and 1.54 eV below the conduction-band bottom. No negative state was found to be stable in the gap.", "Counting from the valence-band top, the study from r²SCAN's energies, in HSE06's gap of 2.1 eV, has (+1/0) at 0.43 eV. That puts (+1/0) 1.64 eV below HSE06's conduction-band bottom. Not all of that study's levels are settled.", "At a charge of +1, with one unpaired electron and 72% of the atoms' spin on one S, it has 3 S at 2.08 to 2.15 Å, where Sn had 6 S at 2.58 Å (of which 3 S are now 2.99 to 3.20 Å away), and lies 0.6 Å off the site. At a charge of 0, it has 6 S at 2.46 to 2.50 Å, where Sn had 6 S at 2.58 Å.", "No run was made at a negative charge, since the search stops where PBEsol shows no level of the defect's own for more electrons, so such a state isn't ruled out.", "Another form of this crystal is 4 meV per atom lower, so this one may be unstable to a distortion that this supercell can't hold."]}, "run_times": {"this_property": ["Our DFT code, r²SCAN DFPT permittivity and Born charges with their ground state (12 atoms, 4×4×4 k-mesh, further k-points of its own for the field's response): 22 s on 4 vCPUs (AMD EPYC 9R45).", "Our DFT code, RPA@r²SCAN dielectric matrix at one q-point with its ground state (12 atoms, 4 k-points, 1,187 empty bands, 150 eV screening cutoff): 24 s on 16 vCPUs (AMD EPYC).", "Our DFT code, DD-RSH-CAM single point (12 atoms, 3×3×3 k-mesh): 17 s on 16 vCPUs (AMD EPYC).", "Our DFT code, DD-RSH-CAM's screened stand-in single point with band energies (12 atoms, 3×3×3 k-mesh, bands at 1 k-point): 29 s on 16 vCPUs (AMD EPYC).", "Our DFT code, HSE06 single point (12 atoms, 3×3×3 k-mesh): 15 s on 16 vCPUs (AMD EPYC).", "Our DFT code, HSE06 single point with band energies (12 atoms, 3×3×3 k-mesh, bands at 1 k-point): 16 s on 16 vCPUs (AMD EPYC).", "Our DFT code, r²SCAN single point with band energies (12 atoms, 4×4×4 k-mesh, bands at 4 k-points): 7 s on 4 vCPUs (Intel Xeon 6975P-C).", "Our DFT code, r²SCAN DFPT Γ-point phonons, permittivity and Born charges with their ground state (12 atoms, 4×4×4 k-mesh, further k-points of its own for the field's response): 62 s on 4 vCPUs (Intel Xeon 6975P-C).", "pydefect, finite-size charge corrections, 10 runs: 2 to 3 s each on 4 vCPUs, summing to 23 s.", "Its runs, timed or not, include those on the perfect crystal, and the semilocal search for the defect's structures."]}}